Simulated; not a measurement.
{"formula": "Li2TlNbS4", "space_group": "I-42m", "property": "refractive index and optical absorption", "method": {"name": "r²SCAN by independent particles, moved to HSE06's gap, without excitons, local fields, phonons or spin–orbit coupling", "program": "dft", "known_error": "In our tests on 54 crystals with direct gaps over 1.2 eV, it missed the refractive index measured below the gap by 3% on average, while Abbe numbers were about a quarter too high, and absorption near the edge was often only half the measured."}, "notes": ["The onsets share the error of HSE06's gap. In our tests on 150 semiconductors to which it gave 1 to 4 eV, HSE06 missed the measured gap by 0.3 eV on average, and was up to about 1 eV too narrow in ionic ones.", "Coordinates of k are in the reciprocal axes of the conventional cell.", "The remaining notes are on the crystal's structure and ground state.", "The gap in r²SCAN is typically 20 to 30% too narrow, by our tests."], "structure": {"cell": {"a": 6.698, "c": 8.506}, "sites": [["Li", "4d", 0, 0.5, 0.25], ["Tl", "2a", 0, 0, 0], ["Nb", "2b", 0, 0, 0.5], ["S", "8i", 0.1956, 0.1956, 0.3429]], "relaxed_in": "r²SCAN", "starting_structure": "a calculated one from the Alexandria database"}, "values": {"refractive_index_at_long_wavelengths": 2.49, "electronic_permittivity": 6.22, "refractive_index_at_589_nm": 2.82, "refractive_index_at_589_nm_by_polarisation": {"across c": 2.88, "along c": 2.68}, "birefringence_at_long_wavelengths": 0.076, "birefringence_at_589_nm": 0.205, "abbe_number": null, "onset_of_direct_absorption_at_1_per_μm_eV": 2.44, "onset_above_band_gap_eV": 0.0, "onset_of_direct_absorption_at_10_per_μm_eV": 2.57, "direct_absorption_at_589_nm_per_μm": 0, "efficiency_of_an_ideal_solar_cell_0.5_μm_thick_by_direct_absorption_percent": 13.6}, "ground_state": {"method": "r²SCAN", "program": "dft", "energy_above_hull_meV_per_atom": 31, "magnetic_order": "none"}, "notes_on_the_results": {"notes": ["Every transition is moved up by 0.47 eV, which makes the least direct gap 2.44 eV, as in HSE06. That is also its band gap.", "The transition across r²SCAN's least direct gap, at the zone-boundary point k = (0.5, 0, 0.5), is allowed: its Kane energy 2|p|²/m is 1.40 eV, as a mean over polarisations (2.0 across c and 0.27 along c).", "The polarisations' onsets lie close together: their spread, from where one reaches 1 per μm to where all do, is 0.03 eV.", "Up to 9 eV, the mean ε₂, smoothed by 0.1 eV, has peaks of 4.7 at 3.1 eV, 5.9 at 3.9 eV, 7.4 at 4.7 eV and 10 at 5.8 eV.", "The mean index rises by 0.5561 from 656 to 486 nm, for an Abbe number of 3.3, which doesn't count, since the crystal absorbs at or near those wavelengths.", "Sunlight (AM1.5G) offers 6.9 mA/cm² above the band gap of 2.44 eV, of which a film 500 nm thick on a mirror, with no reflection at its front, absorbs 6.9. With only the radiative loss of a perfect absorber with that gap, a film's efficiency would be 13.6%."]}, "run_times": {"this_property": ["HSE06 single point with band energies (8 atoms, 75 k-points, bands at 5 k-points): 25 s on 16 vCPUs (Intel Xeon).", "r²SCAN single point with independent-particle optics (8 atoms, 5×5×5 k-mesh, 69 bands, k·p interpolation between the k-points): 34 s on 4 vCPUs (Intel Xeon).", "r²SCAN single point with independent-particle optics (8 atoms, 5×5×5 k-mesh, 1 k-point for the optics, 20 empty bands): 12 s on 4 vCPUs (Intel Xeon).", "Together these used 9.7 vCPU-minutes."]}}